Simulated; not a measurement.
{"formula": "V14FeRu", "space_group": "P4/mmm", "property": "Mössbauer parameters", "of": {"nucleus": "99Ru"}, "method": {"name": "r²SCAN", "program": "dft", "known_error": "In our tests its isomer shifts missed 11 measured ones by 0.06 mm/s on average, of a range of 1.9."}, "notes": ["The parameters are for atoms at rest. Velocities are for the γ ray of 89.4 keV. The coupling is eQVzz, for the excited level's tabulated quadrupole moment Q of +231 mb (Stone, IAEA, INDC(NDS)-0833, 2021).", "The hyperfine field rests on the calculated magnetic order, leaves out its orbital and dipolar parts, which can be as large, and isn't given as a value. In our tests on two oxides, with parallel spins, it was 0.9 and 2.9 times the measured one.", "The isomer shift is against Ru metal, from the density at the nucleus by a straight line that is fitted to the measured shifts of 11 sites. Four of those are complex ions, which we calculated in salts of our own choice. We haven't compared this nucleus's calculated couplings with measured ones.", "The gradients are those of the magnetic state, whose order, uneven filling of the orbitals or slight distortion can give a site a gradient or an asymmetry that the structure's symmetry forbids.", "The remaining notes are on the crystal's structure and ground state.", "r²SCAN puts the magnetic metals Cr, Fe and Co too low in energy beside many of their compounds, so one that has been made can seem unstable, most of all where that element is among its competing phases.", "r²SCAN can give a metal moments that are too large, or that the real one lacks, and can choose the wrong order."], "values": {"sites": {"Ru": {"isomer_shift_mm_per_s": 0.3, "quadrupole_coupling_mm_per_s": null, "contact_hyperfine_field_T": null}}}, "structure": {"cell": {"a": 5.909, "c": 5.965}, "sites": [["V", "1a", 0, 0, 0], ["V", "1c", 0.5, 0.5, 0], ["V", "2e", 0, 0.5, 0.5], ["V", "2f", 0, 0.5, 0], ["V", "8r", 0.2483, 0.2483, 0.2526], ["Fe", "1b", 0, 0, 0.5], ["Ru", "1d", 0.5, 0.5, 0.5]], "relaxed_in": "r²SCAN", "starting_structure": "a calculated one from the Alexandria database"}, "ground_state": {"method": "r²SCAN", "program": "dft", "energy_above_hull_meV_per_atom": 14, "magnetic_order": "ferrimagnetic"}, "notes_on_the_results": {"notes": ["At Ru the calculation gives a quadrupole coupling eQVzz of 0.00 mm/s, from Vzz = +0.062 along c and η = 0 (a coarser mesh of k-points changes it by 0.02 mm/s), with Vzz in 10²¹ V/m². The mesh changes the quadrupole coupling by more than its size, so it isn't given as a value.", "At Ru the calculation gives a contact hyperfine field of size 2.8 T.", "By Löwdin's projections, Ru's d orbitals hold 7.35 electrons, and dxy + dx²−y² − (dxz + dyz)/2 − dz² is +0.01, with z along the axis of Vzz. These counts move charge from anions to cations, so they compare only between sites with like neighbours, and to about 0.03 electron. A positive imbalance makes Vzz more positive, but uneven p orbitals, which aren't counted, often outweigh it."]}, "run_times": {"this_property": ["r²SCAN single point with electric field gradients, 2 runs (16 atoms, spin-polarised): 81 s (432 k-points) and 2.8 min (896 k-points) on 16 vCPUs (AMD EPYC).", "r²SCAN single point (16 atoms, 1,008 k-points, spin-polarised): 2.5 min on 16 vCPUs (AMD EPYC).", "Together these used 1.8 vCPU-hours."]}}